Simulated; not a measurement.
{"fragment": "SiHI2", "formula": "SiHI2", "covered_by": "tmm*, 2 in the cell, or 2.1 a nm²", "abbreviations": {"tmm": "trimethylenemethane, C4H6"}, "face": "CsCl-type RuSi(110)", "about": "Part of a network of reactions for the thermal atomic layer deposition of RuSi on itself. The slab was cut from the crystal at rev-vdW-DF2's lattice (a = 2.931 Å), and is 6.3 Å thick, with its lowest 50% of atoms held and Ru and Si outermost. In rev-vdW-DF2 it had the lowest surface energy of 8 endings of 5 low-index faces that aren't polar, each in its smallest cell, at chemical potentials midway between those of the film's equilibria with its two neighbouring solids. In rev-vdW-DF2's tests of this slab with Cl, CO and an adatom, a finer k-mesh than the energies' moved an energy of adsorption by up to 0.03 eV (1.5%), a wider cell (where the site was the same) by 0.02 eV (1.1%), and more held layers by 0.04 eV (2.2%), where the percentages are of those energies' mean size. The film is taken to be this form of the crystal, though it may grow in another, or be amorphous.", "method": "Plane-wave PAW DFT in our DFT code. rev-vdW-DF2 made the structures and vibrations, from starts that learned potentials proposed, and r²SCAN+rVV10, optB88-vdW and RPBE are single points on those structures. optB88-vdW is close kin to rev-vdW-DF2, so their agreement shows little. RPBE has no dispersion, so it binds large fragments too weakly, to the slab and to each other. A star marks what is adsorbed. Energies are electronic, with no zero-point energy unless they say so. PET-MAD ran with D3 dispersion. The slab is Ru32Si32, with its lowest 32 atoms held, in a cell of 0.97 nm² by 22.5 Å, with a dipole correction. Its k-mesh is 2×2 shifted for structures and 3×3 for energies, which are extrapolated from a Gaussian smearing of 0.2 eV. Each energy had a search for lower electronic states. rev-vdW-DF2's also tested for a magnet, and the other methods have spin only where it found one. In a bond or a structure the slab's atoms are marked (s) and the layer's (l), and z is from the slab's highest atom under the layer alone. Atoms count as bonded within 1.22 times the sum of their covalent radii plus 0.1 Å, and hollows of different stacking aren't told apart. Wavenumbers are with the slab held still, so by the reduced mass the stretch of a bond to one of its atoms is too low, by up to about half where that atom is much the lighter. The layer is held still too, so the stretch of a heavy atom's bond to one of its light atoms can be several times too low. The layer's copies are spectators, and whatever the equation names is added to them. Every structure has that same count, which stay whole on the slab but are arranged anew, and its energy is taken against the layer alone, as its own search arranged it, which needn't be the lowest way. What is added can squeeze the spectators into the rest of a small cell, which can cost more than on a wide face at this coverage. Only a metal atom that is added, bare or in a complex, may bond to spectators, and not if one of its ligands is their like. Any other bond to one counts as another species, and so as another step. Whether such a layer would form, or last at a process's temperature, isn't tested here.", "the_layer_alone_in_rev-vdW-DF2": {"copies_by_their_bonds": {"C to 1 Ru (×2); C to 1 Si": 2}}, "known_errors": ["Against 9 binding energies of H, O and small molecules on Ru, Rh and Ir, derived from measurements, the mean absolute error was 0.33 eV (29% of the mean size) in rev-vdW-DF2, 0.49 (43%) in r²SCAN+rVV10, 0.33 (29%) in optB88-vdW and 0.29 (25%) in RPBE. In rev-vdW-DF2, all of them were too strong. RPBE's error is mostly that of NH₃ and two alkanes, which it binds too weakly or not at all. In rev-vdW-DF2, 7 differences between them of over 0.2 eV (0.61 on average) were 25% off, and 100% had the right sign. So rev-vdW-DF2 missed our pass mark (0.2 eV and 25%, with differences under 50% off and 85% right in sign). Trends between faces are barely tested. No measured case had a halogen, a precursor or a large ligand, or was on Mo or a compound.", "That check is of clean faces. Among spectators only two values were checked, water's binding among O on Ru and CO's barrier to burning among O on Rh (with 0.44 of a layer, against the measured 0.5), and the mean absolute error was 0.18 eV (20% of the mean size) in rev-vdW-DF2, 0.33 (37%) in r²SCAN+rVV10, 0.18 (21%) in optB88-vdW and 0.27 (30%) in RPBE. These are too few for a pass.", "A lower arrangement may exist. A fragment that is no step's reactant has seldom had such a start.", "Of 161 random states and tops on covered faces, a search twice as long from another seed found one lower by over 0.1 eV for 29 (18%), by 1.12 eV at most, and only a higher one for 25. It found one for 1 of the 2 that had none.", "In 14 random cases with no spin in the narrower cells, VASP's r²SCAN+rVV10 gave the saddles' heights over their two ends within 0.008 eV of this program's on average (1.0% of their mean size), and 0.04 eV at worst."], "search": "The learned potential PET-MAD relaxed 72 starts, and then 32 changes to the lowest. Some were set aside, as it broke up (8 starts); it bonded to a spectator (6 starts). Another learned potential relaxed the lowest again. DFT relaxed 2 of the proposed structures.", "reaction": "2 HI(g) + SiH4(g) → SiHI2* + 2.5 H2(g)", "its_energy_eV": {"covered": {"rev-vdW-DF2": -3.43, "r²SCAN+rVV10": -3.62, "optB88-vdW": -3.45, "RPBE": -1.97, "range": "1.65 eV, 53% of their mean size (0.19 eV without RPBE)", "signs": "agree"}, "clean": {"rev-vdW-DF2": -3.5, "r²SCAN+rVV10": -3.64, "optB88-vdW": -3.44, "RPBE": -2.15}}, "rise_from_the_clean_face_eV": {"rev-vdW-DF2": 0.07, "r²SCAN+rVV10": 0.03, "optB88-vdW": 0.0, "RPBE": 0.18, "range": "0.18 eV, of values near zero (0.07 eV without RPBE)", "signs": "too near zero to tell"}, "in_rev-vdW-DF2": {"bonded": "Si to 1 Ru; I to 1 Ru", "bonded_on_the_clean_face": "I to 1 Ru (×2); Si to 1 Ru", "bonds_to_the_slab_Å": {"Si2–Ru(s)": [2.32], "I4–Ru(s)": [2.78]}, "own_bonds_Å": {"I1–Si2": 2.53, "Si2–H3": 1.5, "Si2–I4": 2.69}, "bader_charge_e": -0.07, "bader_charges_e": {"I1": -0.48, "Si2": 1.39, "H3": -0.64, "I4": -0.33}, "work_function_eV": {"the_layer_alone": 4.26, "with_it": 4.58}, "wavenumbers_cm-1": "33 38 46 59 88 99 217 251 366 628 760 2117", "to_the_nearest_spectators_Å": ["H3–H(l) 1.81", "I1–H(l) 2.92"], "structure_Å": "I1 0.00 0.00 3.87; Si2 -0.38 1.69 2.02; H3 -1.44 2.45 2.74; I4 1.42 3.63 2.47; Ru(s) -0.29 1.32 -0.27; Ru(s) 1.41 3.74 -0.31; H(l) -2.95 3.34 2.30; H(l) 2.40 -0.32 2.25"}, "run_times": ["a search for a fragment's layers with the learned potential PET-MAD (124 atoms): 1,858 s on 16 vCPUs (AMD EPYC).", "anneals by molecular dynamics, and relaxations with a learned potential, and not DFT (84 atoms): 142 s on one shared H100.", "relaxations with a learned potential, and not DFT, 2 runs (84 to 88 atoms): 1 to 2 s each on one shared H100.", "rev-vdW-DF2 relaxation of a slab in our DFT code, 7 runs (84 to 88 atoms): 69 to 119 s each on 16 vCPUs (AMD EPYC, Intel Xeon).", "rev-vdW-DF2 single point on a slab in our DFT code, with a search for lower electronic states, 4 runs (84 to 88 atoms): 29 to 270 s each on 16 vCPUs (AMD EPYC, Intel Xeon).", "a search for a fragment's poses with the learned potential PET-MAD (68 atoms): 401 s on 16 vCPUs (AMD EPYC).", "a search for a fragment's poses among spectators with the learned potential PET-MAD (88 atoms): 297 s on 16 vCPUs (Intel Xeon).", "r²SCAN+rVV10 single point on a slab in our DFT code, with a search for lower electronic states, 2 runs (84 to 88 atoms): 74 to 102 s each on 16 vCPUs (AMD EPYC).", "optB88-vdW single point on a slab in our DFT code, with a search for lower electronic states, 2 runs (84 to 88 atoms): 29 to 65 s each on 16 vCPUs (AMD EPYC).", "RPBE single point on a slab in our DFT code, with a search for lower electronic states, 2 runs (84 to 88 atoms): 23 s each on 16 vCPUs (AMD EPYC).", "rev-vdW-DF2 force constants of an adsorbate by finite differences in our DFT code (88 atoms): 317 s on 16 vCPUs (Intel Xeon)."]}